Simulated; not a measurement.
{"formula": "ScCo2", "space_group": "P6_3/mmc", "property": "plasma frequency and Fermi velocity", "method": {"name": "r²SCAN", "program": "The DFT code and BoltzTraP2 26.3.1", "known_error": "In our tests on 28 metals, its plasma frequencies missed the measured ones by 13% in the median and were mostly too high, most of all in the magnets Fe and FeSn, at 1.7 and 2.6 times the measured."}, "notes": ["BoltzTraP2 interpolated the bands from 675 irreducible k-points. The sums over the Fermi surface are at 300 K, without spin–orbit coupling. The plasma frequency is Drude's, unscreened. All electrons are taken to have one mean free path λ, which isn't calculated. Correlations that make electrons heavier are left out.", "These are the figures of the magnetic order that is given, and can change much with that order.", "The remaining notes are on the crystal's structure and ground state.", "r²SCAN can give a metal moments that are too large, or that the real one lacks, and can choose the wrong order."], "structure": {"cell": {"a": 4.847, "c": 8.111}, "sites": [["Sc", "4f", "1/3", "2/3", 0.0634], ["Co", "2a", 0, 0, 0], ["Co", "6h", 0.8326, 0.6652, 0.25]], "relaxed_in": "r²SCAN", "starting_structure": "a calculated one from the Open Quantum Materials Database"}, "values": {"plasma_frequency_eV": 3.48, "rms_fermi_velocity_1e5_m_per_s": 2.92, "resistivity_times_mean_free_path_1e-16_ohm_m2": 13.8, "lowest_plasma_frequency_eV": 3.29, "highest_plasma_frequency_eV": 3.84, "resistivity_times_mean_free_path_along_best_axis_1e-16_ohm_m2": 12.0, "resistivity_times_mean_free_path_along_worst_axis_1e-16_ohm_m2": 14.9, "spin_polarisation_of_current_percent": 36}, "ground_state": {"method": "r²SCAN", "program": "dft", "energy_above_hull_meV_per_atom": 0, "magnetic_order": "ferromagnetic"}, "notes_on_the_results": {"notes": ["The plasma frequency is 3.29 eV in the ab plane and 3.84 along c, with a root mean square of 3.48.", "The resistivity times λ is 14.9 × 10⁻¹⁶ Ω m² in the ab plane and 12.0 along c, with a harmonic mean of 13.8.", "The mean plasma frequency is 2.87 eV for the majority spin and 1.97 eV for the minority spin, which add in squares. In these sums the two spins have 0.22 and 0.52 states per eV and atom, with root-mean-square velocities of 4.41 and 1.97 × 10⁵ m/s. With one relaxation time, the current's spin polarisation is 36%, in favour of the majority spin."]}, "run_times": {"this_property": ["r²SCAN single point with band energies, 8 runs (12 atoms, 600 k-points, spin-polarised): from 20 s (bands at 56 k-points) to 80 s (bands at 338 k-points) on 16 vCPUs, summing to 6.0 min.", "BoltzTraP2, band interpolation and Boltzmann transport, 4 runs (12 atoms): from 8 s (19 bands, 280 irreducible k-points) to 15 s (19 bands, 675 irreducible k-points) on 4 vCPUs, summing to 42 s.", "Together these used 98 vCPU-minutes."]}}